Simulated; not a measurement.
{"formula": "LaNi8P2", "space_group": "C2/m", "property": "Bader charges", "method": {"name": "r²SCAN, with Bader's analysis of the density", "program": "our DFT code", "known_error": "In our tests on over 100 crystals, our DFT code's and VASP's mean charges of an element differed by 0.01 e in the median, and by about 0.3 e at most, in perchlorates, where our DFT code's match a calculation with all the electrons."}, "notes": ["Sites are numbered by element in the order of the structure's list, and are given only where an element's atoms differ by 0.05 e or more.", "A Bader charge is not an oxidation state: in a salt it's usually smaller, and in an alloy it also counts how the atoms share the space.", "Our own script averages the atoms' charges, and gives any maximum of the density on a bond between two like atoms of a non-metal or metalloid to those atoms.", "Electrons between the atoms, as in an electride, count as an atom's unless the density has a maximum there."], "structure": {"cell": {"a": 10.921, "b": 3.692, "c": 8.709, "beta": 128.47}, "sites": [["La", "2a", 0, 0, 0], ["Ni", "4i", 0.0394, 0, 0.392], ["Ni", "4i", 0.2366, 0, 0.8851], ["Ni", "4i", 0.3178, 0, 0.6384], ["Ni", "4i", 0.3386, 0, 0.3703], ["P", "4i", 0.4256, 0, 0.2082]], "relaxed_in": "r²SCAN", "starting_structure": "a calculated one, made by putting other elements into a structure from the Materials Project or the Crystallography Open Database and relaxing it with the learned potential PET-OMat"}, "values": {"mean_charges_e": {"La": 1.5, "Ni": -0.05, "P": -0.54}, "charges_of_unlike_sites_e": {"Ni1": -0.01, "Ni2": -0.03, "Ni3": -0.12, "Ni4": -0.05}, "mean_basin_volumes_Å3": {"La": 18.8, "Ni": 11.5, "P": 13.4}}, "ground_state": {"method": "r²SCAN", "program": "our DFT code", "energy_above_hull_meV_per_atom": 30, "magnetic_order": "none"}, "run_times": {"this_property": ["Our DFT code, r²SCAN single point with Bader charges (11 atoms, 756 k-points): 32 s on 16 vCPUs (AMD EPYC)."]}}